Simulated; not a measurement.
{"formula": "Tl3SmY2Se6", "space_group": "C2/m", "property": "Bader charges", "method": {"name": "r²SCAN+rVV10, with Bader's analysis of the density", "program": "our DFT code", "known_error": "In our tests on ten compounds of lanthanides with 4f in the core, our DFT code's charge on the lanthanide was 0.03 to 0.08 e higher than VASP's, and no other element's differed by more."}, "notes": ["A Bader charge is not an oxidation state: in a salt it's usually smaller, and in an alloy it also counts how the atoms share the space.", "Our own script averages the atoms' charges, and gives any maximum of the density on a bond between two like atoms of a non-metal or metalloid to those atoms.", "The values leave out spin–orbit coupling.", "The remaining notes are on the crystal's structure and ground state.", "Sm is calculated as trivalent, with its 4f electrons held in the core, so their moment and levels are left out. Its PAW file is pslibrary's, regenerated with an added f projector that was set by agreement with VASP.", "Sm's empty 4f level may really lie below the conduction band, and narrow the gap.", "The gap in r²SCAN+rVV10 is typically 20 to 30% too narrow, by our tests.", "The ground state's values with spin–orbit coupling are our DFT code's without it, plus the changes that VASP finds in r²SCAN, since our DFT code can't add it with our PAW files that hold 4f electrons in the core."], "structure": {"cell": {"a": 7.218, "b": 12.5, "c": 8.054, "beta": 107.38}, "sites": [["Tl", "2a", 0, 0, 0], ["Tl", "4g", 0, 0.3346, 0], ["Sm", "2d", 0, 0.5, 0.5], ["Y", "4h", 0, 0.1668, 0.5], ["Se", "4i", 0.2307, 0, 0.7068], ["Se", "8j", 0.2384, 0.331, 0.7082]], "relaxed_in": "r²SCAN+rVV10", "starting_structure": "a calculated one from the Alexandria database"}, "values": {"mean_charges_e": {"Tl": 0.58, "Sm": 1.86, "Y": 1.95, "Se": -1.25}, "mean_basin_volumes_Å3": {"Tl": 30.6, "Sm": 18.6, "Y": 15.3, "Se": 34.3}}, "ground_state": {"method": "r²SCAN+rVV10", "program": "our DFT code", "energy_above_hull_meV_per_atom": 1, "magnetic_order_without_4f_moments": "none"}, "run_times": {"this_property": ["Our DFT code, r²SCAN+rVV10 single point with Bader charges (12 atoms, 108 k-points): 19 s on 16 vCPUs (Intel Xeon)."]}}